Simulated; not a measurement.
{"formula": "Cd4MnSeS4", "space_group": "I-4", "property": "band gap", "method": {"name": "HSE06, without phonons or spin–orbit coupling", "program": "dft", "known_error": "In our tests on eight chalcogenides of divalent manganese, HSE06 missed the measured gap by 0.3 eV on average, and was about 1 eV too narrow in the one oxide."}, "notes": ["Whether the gap is direct is judged in the zone of the magnetic cell, which is twice as large as the crystal's primitive cell and folds its bands.", "The remaining notes are on the crystal's structure and ground state.", "r²SCAN+rVV10 can choose the wrong magnetic order, or give one to a crystal that really has none."], "values": {"band_gap_eV": 2.22, "gap_type": "direct", "least_direct_gap_eV": 2.22}, "structure": {"cell": {"a": 9.235, "c": 5.836}, "sites": [["Cd", "8g", 0.1044, 0.2923, 0.5109], ["Mn", "2a", 0, 0, 0], ["Se", "2c", 0, 0.5, 0.25], ["S", "8g", 0.0953, 0.8093, 0.761]], "relaxed_in": "r²SCAN+rVV10", "starting_structure": "a calculated one, made by putting other elements into a structure from the Materials Project or the Crystallography Open Database and relaxing it with the learned potential PET-OMat"}, "ground_state": {"method": "r²SCAN+rVV10", "program": "dft", "energy_above_hull_meV_per_atom": 13, "band_gap_eV": 1.49, "magnetic_order": "antiferromagnetic"}, "run_times": {"this_property": ["HSE06 single point (20 atoms, 16 k-points, spin-polarised): 71 s on 16 vCPUs (Intel Xeon)."]}}